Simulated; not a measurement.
{"formula": "MgInSn", "space_group": "I4mm", "property": "optical response and colour of a metal", "method": {"name": "r²SCAN", "program": "dft", "known_error": "In our tests on 21 metals, its reflectance near 633 nm missed the measured one by 4 percentage points in the median, but by 19 to 28 in copper, TiN and AuAl₂, and in an earlier test by 38 in VN."}, "notes": ["The spectrum is that of independent particles, without local fields or spin–orbit coupling. The free electrons' damping isn't calculated, but taken as 0.1 eV. The transitions between bands are smeared by 0.1 eV, and their lifetimes, which would smooth peaks and dips, are left out.", "A reflectance is a flat surface's at normal incidence, and the colour is that of its mirror reflection in daylight. They and ε are means over polarisations. The film is free-standing and has that mean ε, and the sunlight is AM1.5G. The sphere is far smaller than the wavelength, and a value for a range is a mean over photon energy.", "The lowest plasmon is taken as the first energy at which ε₁ rises through zero with an ε₂ under 2, or under 5 if that zero is sharp. The strongest peak of energy loss can lie far higher. Over 8 eV ε₁ often grazes zero, so the plasmon can be many eV wide, and another zero could have counted. Its energy hasn't been tested against measurement.", "The remaining notes are on the crystal's structure and ground state.", "r²SCAN puts grey tin, the reference for Sn, about 0.1 eV per atom too far below white tin, the metal (against the real difference in Mehl et al., arXiv:2010.07168). So a metal's formation energy can be about 0.1 eV too high for each Sn atom, as our fit to measured intermetallics also finds, with a wide scatter. That changes its energy above the hull only where elemental Sn is a competing phase."], "caution": "The crystal's structure or ground state is in some doubt; see the notes after the results.", "structure": {"cell": {"a": 3.364, "c": 12.985}, "sites": [["Mg", "2a", 0, 0, 0], ["In", "2a", 0, 0, 0.3388], ["Sn", "2a", 0, 0, 0.6586]], "relaxed_in": "r²SCAN", "starting_structure": "a calculated one from the Alexandria database"}, "values": {"unscreened_plasma_energy_of_free_electrons_eV": 8.84, "least_unscreened_plasma_energy_over_polarisations_eV": 7.43, "polarisation_of_plasmon_and_onset": "across c", "lowest_plasmon_eV": 12.05, "interband_onset_eV": null, "reflectance_percent": {"450 nm": 87, "550 nm": 88, "633 nm": 88, "650 nm": 88}, "permittivity_at_633_nm": {"ε1": -39, "ε2": 21}, "interband_ε2": {"0.5 eV": 113, "0.75 eV": 82, "1 eV": 62, "1.25 eV": 50, "1.5 eV": 41, "2 eV": 19, "3 eV": 5.8, "5 eV": 1.4}, "plasmonic_quality_−ε1/ε2_at_633_nm": 1.9, "colour_CIELAB": {"L*": 95, "a*": 0, "b*": 0, "C*": 0}, "sunlight_absorbed_by_an_opaque_piece_percent": 13, "daylight_through_a_10_nm_film_percent": 13, "width_of_hyperbolic_range_eV": 0.0, "absorption_of_a_small_sphere_in_water_um2_per_um3": {"400 to 700 nm": 4.5, "700 to 1350 nm": 1.3}, "mean_interband_ε2_from_800_to_2500_nm": 70}, "ground_state": {"method": "r²SCAN", "program": "dft", "energy_above_hull_meV_per_atom": 123, "magnetic_order": "none"}, "notes_on_the_results": {"notes": ["The free electrons' plasma energy is 8.84 eV (9.5 across c and 7.4 along c). The plasmon is given for light polarised across c, where the crystal conducts best. With the transitions between bands, the lowest plasmon lies at 12.05 eV, where that polarisation's ε₁ rises through zero and ε₂, with the free electrons' part, is 0.12.", "Up to 8 eV, the mean ε₂ of the transitions between bands has a local peak of 134 at 0.6 eV. For light polarised across c, the ε₂ of the transitions between bands is already over 1 at 0.3 eV, the lowest energy that is looked at, so no onset is given. A clear window, in which it stays under 1 just above the plasmon, is looked for only where the plasmon lies under 5 eV.", "At 633 nm, depending on the polarisation, it reflects 91% across c and 83% along c, a contrast of 8 points.", "The absorption of a small sphere of it in water has no strong, clear peak between 0.5 and 5 eV, but rises to 90 μm² per μm³ by 5 eV. The sphere's plasmon needs ε₁ near −3.5 and a small ε₂.", "The remaining notes are on the crystal's structure and ground state.", "Another structure of this formula, one from Alexandria in space group P-62m, lies 57 meV per atom below the crystal."]}, "run_times": {"this_property": ["r²SCAN single point with independent-particle optics (3 atoms, 800 k-points, 400-point k-mesh for the optics, 43 bands, k·p interpolation between the k-points): 34 s on 4 vCPUs (AMD EPYC)."]}}